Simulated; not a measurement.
{"series": "recombinative desorption, as the cover of the other sites changes (reaction: Cl* + H* → HCl(g); crystal: Si; face: (001)-2×1; strain: strained by +3.0% in its plane; at the two atoms of one dimer (Si–Cl and Si–H))", "what_changes": "the cover of the other sites", "about": "These values are gathered from the members' own records, and the series may have further members that aren't given here. A pair of members is compared in the methods that have both. The methods disagree on it if two put it in opposite orders, each by more than any stated margin, and it's otherwise too close to tell if one is within that margin. Signs are counted likewise. A percentage is null where the mean size is within the margin. Agreement between methods doesn't show that they're right.", "quantities": [{"quantity": "the largest rise on the whole way from the reactants to the products, any desorption included, in eV", "methods_and_checks": [{"for": ["H"], "about": "Plane-wave PAW DFT on slabs in the DFT code, with no zero-point terms. A learned potential proposed the structures, r²SCAN+rVV10 converged them, and any other method is a single point on those. This sort of step missed our check against measurements. Against 6 measured barriers to the desorption of H₂ from Si, Ge and diamond, and of HCl and HBr from Ge, with zero-point terms added and the lowest of our mechanisms for each, r²SCAN+rVV10 was off by 0.33 eV on average (15% of their mean size), and too high in 4. On the same structures the error was 0.34 eV (15%) in HSE06-D3(BJ), 0.43 eV (19%) in rev-vdW-DF2, 0.49 eV (21%) in RPBE. Of 8 differences over 0.3 eV between those cases, r²SCAN+rVV10 had the right sign in 8, and was off by 0.63 eV (39%) on average. Most of the references rest on desorption peaks with an assumed prefactor, and are uncertain by about 15%. The largest misses, on diamond, are each for one mechanism. RPBE has no dispersion term, so can put a state that dispersion binds, as it does a large adsorbed molecule, far too high. The methods' agreement is therefore also counted without it. A value “on a cluster” is a hybrid's on the slab, corrected to the named method on a cluster that is cut from it, and so isn't independent of that hybrid's."}, {"for": ["none"], "about": "Plane-wave PAW DFT on slabs in the DFT code, with no zero-point terms. A learned potential proposed the structures, r²SCAN+rVV10 converged them, and any other method is a single point on those. This sort of step missed our check against measurements. Against 6 measured barriers to the desorption of H₂ from Si, Ge and diamond, and of HCl and HBr from Ge, with zero-point terms added and the lowest of our mechanisms for each, r²SCAN+rVV10 was off by 0.33 eV on average (15% of their mean size), and too high in 4. On the same structures the error was 0.34 eV (15%) in HSE06-D3(BJ), 0.43 eV (19%) in rev-vdW-DF2, 0.49 eV (21%) in RPBE. Of 8 differences over 0.3 eV between those cases, r²SCAN+rVV10 had the right sign in 8, and was off by 0.63 eV (39%) on average. Most of the references rest on desorption peaks with an assumed prefactor, and are uncertain by about 15%. The largest misses, on diamond, are each for one mechanism. RPBE has no dispersion term, so can put a state that dispersion binds, as it does a large adsorbed molecule, far too high. The methods' agreement is therefore also counted without it."}], "members": [{"member": "H", "note": "No saddle was found.", "r²SCAN+rVV10": 3.02, "CCSD(T) on a cluster": 2.89, "HSE06-D3(BJ)": 2.95, "rev-vdW-DF2": 2.79, "RPBE": 2.51, "ωB97M-V on a cluster": 3.09}, {"member": "none", "note": "No saddle was found. Its own record lists a doubt. In one of its states a bare dimer is flat, and the methods disagree on what that costs.", "r²SCAN+rVV10": 2.94, "HSE06-D3(BJ)": 2.92, "rev-vdW-DF2": 2.79, "RPBE": 2.49}], "agreement": {"margin": 0.03, "all methods but CCSD(T) on a cluster and RPBE and ωB97M-V on a cluster": {"on_each_member's_sign": {"agree": 2, "disagree": 0}, "on_each_pair's_order": {"agree": 0, "disagree": 0, "too_close_to_tell": 1}}, "all methods": {"on_each_member's_sign": {"agree": 2, "disagree": 0}, "on_each_pair's_order": {"agree": 0, "disagree": 0, "too_close_to_tell": 1}}, "HSE06-D3(BJ) against r²SCAN+rVV10": {"on_each_member's_sign": {"agree": 2, "disagree": 0}, "on_each_pair's_order": {"agree": 0, "disagree": 0, "too_close_to_tell": 1}, "mean_difference": -0.045, "mean_absolute_difference_as_percent_of_the_mean_size": 1.5, "mean_absolute_difference_in_changes_between_members_as_percent_of_their_mean_size": 62.5}, "rev-vdW-DF2 against r²SCAN+rVV10": {"on_each_member's_sign": {"agree": 2, "disagree": 0}, "on_each_pair's_order": {"agree": 0, "disagree": 0, "too_close_to_tell": 1}, "mean_difference": -0.19, "mean_absolute_difference_as_percent_of_the_mean_size": 6.4, "mean_absolute_difference_in_changes_between_members_as_percent_of_their_mean_size": 100.0}, "RPBE against r²SCAN+rVV10": {"on_each_member's_sign": {"agree": 2, "disagree": 0}, "on_each_pair's_order": {"agree": 0, "disagree": 0, "too_close_to_tell": 1}, "mean_difference": -0.48, "mean_absolute_difference_as_percent_of_the_mean_size": 16.1, "mean_absolute_difference_in_changes_between_members_as_percent_of_their_mean_size": 75.0}}}, {"quantity": "the reaction energy, in eV", "methods_and_checks": [{"for": ["H"], "about": "Plane-wave PAW DFT on slabs in the DFT code, with no zero-point terms. A learned potential proposed the structures, r²SCAN+rVV10 converged them, and any other method is a single point on those. This sort of step missed our check against measurements. Against 6 measured barriers to the desorption of H₂ from Si, Ge and diamond, and of HCl and HBr from Ge, with zero-point terms added and the lowest of our mechanisms for each, r²SCAN+rVV10 was off by 0.33 eV on average (15% of their mean size), and too high in 4. On the same structures the error was 0.34 eV (15%) in HSE06-D3(BJ), 0.43 eV (19%) in rev-vdW-DF2, 0.49 eV (21%) in RPBE. Of 8 differences over 0.3 eV between those cases, r²SCAN+rVV10 had the right sign in 8, and was off by 0.63 eV (39%) on average. Most of the references rest on desorption peaks with an assumed prefactor, and are uncertain by about 15%. The largest misses, on diamond, are each for one mechanism. RPBE has no dispersion term, so can put a state that dispersion binds, as it does a large adsorbed molecule, far too high. The methods' agreement is therefore also counted without it. A value “on a cluster” is a hybrid's on the slab, corrected to the named method on a cluster that is cut from it, and so isn't independent of that hybrid's."}, {"for": ["none"], "about": "Plane-wave PAW DFT on slabs in the DFT code, with no zero-point terms. A learned potential proposed the structures, r²SCAN+rVV10 converged them, and any other method is a single point on those. This sort of step missed our check against measurements. Against 6 measured barriers to the desorption of H₂ from Si, Ge and diamond, and of HCl and HBr from Ge, with zero-point terms added and the lowest of our mechanisms for each, r²SCAN+rVV10 was off by 0.33 eV on average (15% of their mean size), and too high in 4. On the same structures the error was 0.34 eV (15%) in HSE06-D3(BJ), 0.43 eV (19%) in rev-vdW-DF2, 0.49 eV (21%) in RPBE. Of 8 differences over 0.3 eV between those cases, r²SCAN+rVV10 had the right sign in 8, and was off by 0.63 eV (39%) on average. Most of the references rest on desorption peaks with an assumed prefactor, and are uncertain by about 15%. The largest misses, on diamond, are each for one mechanism. RPBE has no dispersion term, so can put a state that dispersion binds, as it does a large adsorbed molecule, far too high. The methods' agreement is therefore also counted without it."}], "members": [{"member": "H", "r²SCAN+rVV10": 3.02, "CCSD(T) on a cluster": 2.89, "HSE06-D3(BJ)": 2.95, "rev-vdW-DF2": 2.79, "RPBE": 2.51, "ωB97M-V on a cluster": 3.09}, {"member": "none", "note": "Its own record lists a doubt. In one of its states a bare dimer is flat, and the methods disagree on what that costs.", "r²SCAN+rVV10": 2.94, "HSE06-D3(BJ)": 2.92, "rev-vdW-DF2": 2.79, "RPBE": 2.49}], "agreement": {"margin": 0.03, "all methods but CCSD(T) on a cluster and RPBE and ωB97M-V on a cluster": {"on_each_member's_sign": {"agree": 2, "disagree": 0}, "on_each_pair's_order": {"agree": 0, "disagree": 0, "too_close_to_tell": 1}}, "all methods": {"on_each_member's_sign": {"agree": 2, "disagree": 0}, "on_each_pair's_order": {"agree": 0, "disagree": 0, "too_close_to_tell": 1}}, "HSE06-D3(BJ) against r²SCAN+rVV10": {"on_each_member's_sign": {"agree": 2, "disagree": 0}, "on_each_pair's_order": {"agree": 0, "disagree": 0, "too_close_to_tell": 1}, "mean_difference": -0.045, "mean_absolute_difference_as_percent_of_the_mean_size": 1.5, "mean_absolute_difference_in_changes_between_members_as_percent_of_their_mean_size": 62.5}, "rev-vdW-DF2 against r²SCAN+rVV10": {"on_each_member's_sign": {"agree": 2, "disagree": 0}, "on_each_pair's_order": {"agree": 0, "disagree": 0, "too_close_to_tell": 1}, "mean_difference": -0.19, "mean_absolute_difference_as_percent_of_the_mean_size": 6.4, "mean_absolute_difference_in_changes_between_members_as_percent_of_their_mean_size": 100.0}, "RPBE against r²SCAN+rVV10": {"on_each_member's_sign": {"agree": 2, "disagree": 0}, "on_each_pair's_order": {"agree": 0, "disagree": 0, "too_close_to_tell": 1}, "mean_difference": -0.48, "mean_absolute_difference_as_percent_of_the_mean_size": 16.1, "mean_absolute_difference_in_changes_between_members_as_percent_of_their_mean_size": 75.0}}}]}